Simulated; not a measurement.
{"formula": "Sc4Ni2CuGa", "space_group": "R-3m", "property": "electric field gradients and quadrupole couplings", "method": {"name": "r²SCAN", "program": "our DFT code", "known_error": "In our tests on 74 crystals, 83 quadrupole couplings of various elements lay typically 10% from the measured ones, and within 25% four times in five, though small ones can be far off."}, "notes": ["The gradients are for atoms at rest. Vzz is the tensor's principal value of largest size. A coupling is the size of eQVzz/h, for the isotope's tabulated quadrupole moment Q (Stone, IAEA, INDC(NDS)-0833, 2021). A site's number counts its element's sites in the structure's order.", "The gradient at Ni is less sure than the known error says. In our repeats of gradients over 0.3 × 10²¹ V/m² that passed our other checks, our DFT code's and VASP's sizes differed by over a quarter at 17 of 48 sites of Ni and 12 of 44 of Ir, against 4% of all others."], "caution": "Some of these results are doubtful; see the notes after them.", "values": {"sites": {"Sc1": {"Vzz_1e21_V_per_m2": 0.11, "asymmetry": 0.0, "isotope": "45Sc", "quadrupole_coupling_size_MHz": 0.601, "highest_NQR_line_MHz": 0.129}, "Sc2": {"Vzz_1e21_V_per_m2": -0.38, "asymmetry": 0.0, "isotope": "45Sc", "quadrupole_coupling_size_MHz": 2.02, "highest_NQR_line_MHz": 0.434}, "Ni": {"Vzz_1e21_V_per_m2": -0.16, "asymmetry": 0.0, "isotope": "61Ni", "quadrupole_coupling_size_MHz": 0.633, "highest_NQR_line_MHz": 0.316}, "Cu": {"Vzz_1e21_V_per_m2": 0.09, "asymmetry": 0.0, "Vzz_axis": "along c (towards a neighbouring Sc)", "isotope": "63Cu", "quadrupole_coupling_size_MHz": 0.462, "highest_NQR_line_MHz": 0.231}, "Ga": {"Vzz_1e21_V_per_m2": -0.86, "asymmetry": 0.0, "isotope": "69Ga", "quadrupole_coupling_size_MHz": 3.57, "highest_NQR_line_MHz": 1.79}}}, "structure": {"cell": {"a": 4.549, "c": 22.366}, "sites": [["Sc", "6c", 0, 0, 0.122], ["Sc", "6c", 0, 0, 0.3727], ["Ni", "6c", 0, 0, 0.2466], ["Cu", "3a", 0, 0, 0], ["Ga", "3b", 0, 0, 0.5]], "relaxed_in": "r²SCAN", "starting_structure": "a calculated one from the Alexandria database"}, "ground_state": {"method": "r²SCAN", "program": "our DFT code", "energy_above_hull_meV_per_atom": 23, "magnetic_order": "none"}, "notes_on_the_results": {"notes": ["At Cu, a coarser mesh of k-points changes the gradient by 14%.", "By Löwdin's projections, Cu's d orbitals hold 9.69 electrons, and dxy + dx²−y² − (dxz + dyz)/2 − dz² is 0.00, with z along the axis of Vzz. These counts move charge from anions to cations, so they compare only between sites with like neighbours, and to about 0.03 electron. A positive imbalance makes Vzz more positive, but uneven p orbitals, which aren't counted, often outweigh it.", "At Sc1, Sc2, Ni and Ga, a coarser mesh of k-points may change the gradient by up to a quarter, or by 0.04 × 10²¹ V/m² where it is small."]}, "run_times": {"this_property": ["Our DFT code, r²SCAN single point with electric field gradients (8 atoms, 2,916 k-points): 17 s on 16 vCPUs (AMD EPYC).", "Our DFT code, r²SCAN single point with electric field gradients (8 atoms, 1,372 k-points): 29 s on 4 vCPUs (AMD EPYC).", "Our DFT code, r²SCAN single point (8 atoms, 864 k-points): 31 s on 4 vCPUs (AMD EPYC).", "Together these used 8.5 vCPU-minutes."]}}